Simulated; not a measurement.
{"molecule": "RuCl2(CO)", "what": "How carbonyldichlororuthenium ionises, takes up an electron and breaks into ions, in the gas", "formula": "CCl2ORu", "ligands": {"CO": "carbonyl"}, "about": "Each species is calculated as one molecule in vacuum, in its lowest form found. Molecules are chosen to fill series, and some have never been made.", "series": ["The ions of MCl2(CO), in the gas", "The ions of Ru(CO)X2, in the gas", "The ions of RuClₙ(CO), in the gas", "The ions of RuCl2(CO)ₙ, in the gas", "Ions by the loss of Cl from MCl2(CO), in the gas", "Ions by the loss of X from Ru(CO)X2, in the gas", "Ions by the loss of Cl from RuCl2(CO)ₙ, in the gas", "Ions by the loss of CO from MCl2(CO), in the gas", "Ions by the loss of CO from Ru(CO)X2, in the gas", "Ions by the loss of CO from RuClₙ(CO), in the gas", "Ions by the loss of CO from RuCl2(CO)ₙ, in the gas"], "method": {"program": "PySCF 2.15.1, with density fitting. Our own code converges most of its orbitals, by direct minimisation, moves the atoms, and does some of its sums in a faster order.", "structures": "Relaxed in ωB97X-D3(BJ) and def2-TZVP (def2-SVP on C and H past 12 atoms), with core potentials beyond Kr, and with diffuse s and p functions for an anion. Differences of its forces gave the harmonic vibrations. Hirshfeld's charges and spins rest on spherical, spin-restricted Hartree–Fock atoms in their ground configurations, with fractional fillings.", "search": "A neutral's shapes, conformers and spins were searched with the learned potential OrbMol-v2, and then with DFT. Each ion was relaxed in its likely spins, first in def2-SVP, from the neutral's structure, from forms that the potential proposed and, with up to 8 atoms, from stretched and bent ones. It's the lowest form that any start reached, even if its bonds changed. Other isomers weren't searched for, and may lie lower.", "energies": "Differences of single points on those structures, with all electrons and scalar relativity (X2C), in x2c-TZVPPall with diffuse s, p and d functions (on H, x2c-TZVPall with a diffuse s). Each electronic state is the lowest found in ωB97X-D3(BJ), and the other methods start from it. Open shells are unrestricted, and so is a singlet where that was found to lower it. The main method is ωB97M-V, whose VV10 term is added after convergence, and B2GP-PLYP is a double hybrid. Each species has the spin that is lowest in ωB97M-V, unless all three other functionals put another lower. PBE0, and r²SCAN more so, tend to spread a hole or an extra electron too widely, which makes such ions too stable. An anion counts only if it holds its electron, in ωB97M-V and at its own structure, since the energy of one that doesn't depends on the basis.", "CCSD(T)": "On BHandHLYP's determinant of the same state, in x2c-QZVPPall with diffuse s to f functions (on H, x2c-TZVPPall with diffuse s and p). The empty orbitals are cut to the natural ones with fillings over about 10⁻⁴, and MP2 adds the rest. The valence is correlated, with the outer core of groups 1 to 12 and the filled d shell of groups 13 and 14. It isn't extrapolated to a complete basis.", "shared_terms": "Every method's value includes the same spin–orbit shift, from two-component X2C with Boettger's screening, in a split-valence basis, with 30% exact and 70% non-collinear Slater exchange, whose spin part is scaled where a transition metal's spin would otherwise change. In tests that scaling itself lowered a state by up to 0.14 eV (2% of an ionisation energy), and which states had it isn't recorded. The shift can also miss much of a degenerate level's lowering, which matters most in small radicals of heavy metals. Adiabatic values and thresholds are for 0 K, with the same unscaled zero-point energies. Vertical ones have none. An affinity is positive where the anion lies below the neutral.", "neutrals_whose_search_was_refined_in_PBE0-D3(BJ)_in_dft": ["RuCl2", "CO"]}, "checks_against_measurements": ["On 24 measured vertical ionisation energies of transition metals' compounds (d⁰ and d¹⁰ halides and oxides, metallocenes and two carbonyls), ωB97M-V is off by a mean of 0.22 eV (2.3%), which passes the limit of 5% that was set beforehand, as do its trends. It had no case like this one, so this counts as unchecked.", "On 23 measured adiabatic ionisation energies of transition metals' compounds (small oxides, carbonyls, Cp compounds and three monofluorides), ωB97M-V is off by a mean of 0.22 eV (2.9%), which passes the limit of 5% that was set beforehand, as do its trends. It had no case like this one, so this counts as unchecked.", "On 36 measured adiabatic electron affinities of transition metals' compounds (mostly oxides and carbonyls, with only two halides), ωB97M-V is off by a mean of 0.20 eV (9.8%), which passes the limit of 12% that was set beforehand, as do its trends. It had no case like this one, so this counts as unchecked.", "On 14 measured vertical detachment energies (two thirds of them of metal halides' closed-shell anions), ωB97M-V is off by a mean of 0.13 eV (2.7%), but that is too few to judge. It gave no value for 1 more. Its mean signed error is -2.0%, and its largest is 0.22 eV. Its differences between related molecules are 17% off, and 5 of the 5 that are clearly not zero have the right sign. The other methods' mean errors are PBE0-D3(BJ) 11.1% on 14, r²SCAN-D4 15.0% on 14, B2GP-PLYP-D3(BJ) 5.4% on 14, CCSD(T) 1.2% on 14.", "On 16 measured thresholds of dissociative ionisation (of halomethanes, three hydrides and three carbonyls), ωB97M-V is off by a mean of 0.25 eV (2.1%), which passes the limit of 3% that was set beforehand, as do its trends. It had no case like this one, so this counts as unchecked.", "Vertical affinities and the other thresholds have no check of their own."], "check_of_the_search": "120 of these molecules, of up to 25 atoms, were drawn at random and calculated again from other starts, with twice the search. Of 63 main-group ones, 59 kept their ionisation energies and adiabatic affinity within 0.05 eV (about 0.5% of an ionisation energy), and in 1 a value changed by over 0.2 eV or only one search found the ion. Of 57 with a transition metal, 54 kept their ionisation energies and adiabatic affinity within 0.05 eV (about 0.5% of an ionisation energy), and in none a value changed by over 0.2 eV or only one search found the ion.", "check_in_a_second_code": "Psi4 1.11 repeated ωB97M-V's single points for 56 small molecules drawn at random, from its own first guess and with no search for the electronic state. Of 99 adiabatic ionisation energies and affinities, 88 agree within 0.02 eV (about 0.2% of an ionisation energy, or 1% of an affinity), and 9 differ by over 0.1 eV. In 8 of those Psi4's total energies are the higher, as they would be if it stopped in a higher state. The median difference is 0.3 meV. ", "doubts": ["Some of these results are doubtful; see the notes after them."], "ionisation": {"vertical_ionisation_energy": {"eV": {"ωB97M-V": 9.62, "PBE0-D3(BJ)": 9.41, "r²SCAN-D4": 9.2, "B2GP-PLYP-D3(BJ)": 9.43, "CCSD(T)": 9.5}, "agreement": "They agree on its sign, and span 0.42 eV (4% of ωB97M-V's).", "of_which_eV": {"spin–orbit": 0.01}}, "adiabatic_ionisation_energy": {"eV": {"ωB97M-V": 9.28, "PBE0-D3(BJ)": 9.17, "r²SCAN-D4": 9.07, "B2GP-PLYP-D3(BJ)": 9.19, "CCSD(T)": 9.24}, "agreement": "They agree on its sign, and span 0.21 eV (2% of ωB97M-V's).", "of_which_eV": {"zero-point": 0.0, "spin–orbit": 0.0}}, "the_ion's_relaxation_from_the_neutral's_structure_in_ωB97M-V_eV": -0.34, "the_orbital_that_is_emptied_in_ωB97M-V": {"percent_on": {"Ru 4d": 47, "Cl 3p": 45, "O 2p": 5}, "rms_radius_Å": 2.0, "without_that_electron_it_is_a": "quartet"}}, "attachment": {"vertical_electron_affinity": {"eV": {"ωB97M-V": 3.0, "PBE0-D3(BJ)": 2.9, "r²SCAN-D4": 2.91, "B2GP-PLYP-D3(BJ)": 3.17, "CCSD(T)": 3.12}, "agreement": "They agree on its sign, and span 0.27 eV (9% of ωB97M-V's).", "of_which_eV": {"spin–orbit": -0.01}}, "adiabatic_electron_affinity": {"eV": {"ωB97M-V": 3.15, "PBE0-D3(BJ)": 3.07, "r²SCAN-D4": 3.12, "B2GP-PLYP-D3(BJ)": 3.38, "CCSD(T)": 3.3}, "agreement": "They agree on its sign, and span 0.31 eV (10% of ωB97M-V's).", "of_which_eV": {"zero-point": 0.01, "spin–orbit": 0.0}}, "anion's_vertical_detachment_energy": {"eV": {"ωB97M-V": 3.31, "PBE0-D3(BJ)": 3.19, "r²SCAN-D4": 3.17, "B2GP-PLYP-D3(BJ)": 3.47, "CCSD(T)": 3.41}, "agreement": "They agree on its sign, and span 0.30 eV (9% of ωB97M-V's).", "of_which_eV": {"spin–orbit": 0.0}}, "the_ion's_relaxation_from_the_neutral's_structure_in_ωB97M-V_eV": -0.14, "the_extra_electron's_orbital_in_the_relaxed_anion_in_ωB97M-V": {"percent_on": {"Ru 4d": 80, "Ru 5s": 15}, "rms_radius_Å": 1.3, "without_that_electron_it_is_a": "triplet"}}, "breaking": {"a_threshold_is": "The least energy that an electron has to bring, for two parts at rest in their lowest forms. An ion can appear later than that, since no barrier or rate of breaking is calculated, and attachment happens only at the molecule's resonances, which aren't calculated either. A negative threshold means that the step gives out energy. To break a bond into neutrals or an ion pair, an electron usually has to excite the molecule first, which can take several eV more than the energy given. Only the breaks that are listed were calculated, and another, such as one within a ligand or the loss of H2 or HX, may need less.", "breaks": [{"parts": [{"species": "RuCl(CO)", "name": "carbonylchlororuthenium", "spins": {"RuCl(CO)": "quartet", "RuCl(CO)⁺": "triplet", "RuCl(CO)⁻": "triplet"}, "in_ωB97M-V_eV": {"adiabatic ionisation energy": 8.45, "adiabatic electron affinity": 2.43}}, {"species": "Cl", "name": "chlorine atom", "spins": {"Cl": "doublet", "Cl⁺": "triplet", "Cl⁻": "singlet"}, "in_ωB97M-V_eV": {"adiabatic ionisation energy": 12.99, "adiabatic electron affinity": 3.59}}], "thresholds": [{"bond dissociation energy at 0 K": "RuCl2(CO) → RuCl(CO) + Cl", "eV": {"ωB97M-V": 3.41, "PBE0-D3(BJ)": 3.43, "r²SCAN-D4": 3.65, "B2GP-PLYP-D3(BJ)": 3.34, "CCSD(T)": 3.33}, "agreement": "They agree on its sign, and span 0.32 eV (9% of ωB97M-V's).", "of_which_eV": {"zero-point": -0.05, "spin–orbit": -0.04}}, {"dissociative ionisation": "e⁻ + RuCl2(CO) → RuCl(CO)⁺ + Cl + 2 e⁻", "eV": {"ωB97M-V": 11.85, "PBE0-D3(BJ)": 11.98, "r²SCAN-D4": 12.16, "B2GP-PLYP-D3(BJ)": 11.95, "CCSD(T)": 11.96}, "agreement": "They agree on its sign, and span 0.31 eV (3% of ωB97M-V's).", "of_which_eV": {"zero-point": -0.03, "spin–orbit": -0.05}, "dissociation_energy_of_RuCl2(CO)⁺_into_these_in_ωB97M-V_eV": 2.58}, {"dissociative ionisation": "e⁻ + RuCl2(CO) → RuCl(CO) + Cl⁺ + 2 e⁻", "eV": {"ωB97M-V": 16.39, "PBE0-D3(BJ)": 16.41, "r²SCAN-D4": 16.68, "B2GP-PLYP-D3(BJ)": 16.23, "CCSD(T)": 16.23}, "agreement": "They agree on its sign, and span 0.45 eV (3% of ωB97M-V's).", "of_which_eV": {"zero-point": -0.05, "spin–orbit": -0.02}, "dissociation_energy_of_RuCl2(CO)⁺_into_these_in_ωB97M-V_eV": 7.12}, {"dissociative attachment": "e⁻ + RuCl2(CO) → RuCl(CO)⁻ + Cl", "eV": {"ωB97M-V": 0.98, "PBE0-D3(BJ)": 0.98, "r²SCAN-D4": 1.07, "B2GP-PLYP-D3(BJ)": 0.64, "CCSD(T)": 0.8}, "agreement": "They agree on its sign, and span 0.43 eV (44% of ωB97M-V's).", "of_which_eV": {"zero-point": -0.05, "spin–orbit": -0.06}, "dissociation_energy_of_RuCl2(CO)⁻_into_these_in_ωB97M-V_eV": 4.13}, {"dissociative attachment": "e⁻ + RuCl2(CO) → RuCl(CO) + Cl⁻", "eV": {"ωB97M-V": -0.18, "PBE0-D3(BJ)": -0.09, "r²SCAN-D4": 0.08, "B2GP-PLYP-D3(BJ)": -0.17, "CCSD(T)": -0.19}, "agreement": "They disagree on its sign, and span 0.27 eV (150% of ωB97M-V's).", "of_which_eV": {"zero-point": -0.05, "spin–orbit": 0.0}, "dissociation_energy_of_RuCl2(CO)⁻_into_these_in_ωB97M-V_eV": 2.97}, {"ion pair": "e⁻ + RuCl2(CO) → RuCl(CO)⁺ + Cl⁻ + e⁻", "eV": {"ωB97M-V": 8.27, "PBE0-D3(BJ)": 8.46, "r²SCAN-D4": 8.59, "B2GP-PLYP-D3(BJ)": 8.44, "CCSD(T)": 8.43}, "agreement": "They agree on its sign, and span 0.32 eV (4% of ωB97M-V's).", "of_which_eV": {"zero-point": -0.03, "spin–orbit": -0.01}}]}, {"parts": [{"species": "RuCl2", "name": "ruthenium dichloride", "spins": {"RuCl2": "quintet", "RuCl2⁺": "quartet", "RuCl2⁻": "quartet"}, "in_ωB97M-V_eV": {"adiabatic ionisation energy": 9.78, "adiabatic electron affinity": 2.74}}, {"species": "CO", "name": "carbon monoxide", "spins": {"CO": "singlet", "CO⁺": "doublet"}, "in_ωB97M-V_eV": {"adiabatic ionisation energy": 14.21}, "notes": ["No form of CO⁻ was found that holds its electron and lies less than 1 eV above CO, in ωB97X-D3(BJ) and without zero-point energy."]}], "thresholds": [{"bond dissociation energy at 0 K": "RuCl2(CO) → RuCl2 + CO", "eV": {"ωB97M-V": 1.13, "PBE0-D3(BJ)": 1.45, "r²SCAN-D4": 1.7, "B2GP-PLYP-D3(BJ)": 1.38, "CCSD(T)": 1.2}, "agreement": "They agree on its sign, and span 0.57 eV (50% of ωB97M-V's).", "of_which_eV": {"zero-point": -0.09, "spin–orbit": -0.02}}, {"dissociative ionisation": "e⁻ + RuCl2(CO) → RuCl2⁺ + CO + 2 e⁻", "eV": {"ωB97M-V": 10.91, "PBE0-D3(BJ)": 11.1, "r²SCAN-D4": 11.13, "B2GP-PLYP-D3(BJ)": 11.03, "CCSD(T)": 10.98}, "agreement": "They agree on its sign, and span 0.22 eV (2% of ωB97M-V's).", "of_which_eV": {"zero-point": -0.08, "spin–orbit": -0.12}, "dissociation_energy_of_RuCl2(CO)⁺_into_these_in_ωB97M-V_eV": 1.63}, {"dissociative ionisation": "e⁻ + RuCl2(CO) → RuCl2 + CO⁺ + 2 e⁻", "eV": {"ωB97M-V": 15.35, "PBE0-D3(BJ)": 15.43, "r²SCAN-D4": 15.54, "B2GP-PLYP-D3(BJ)": 15.41, "CCSD(T)": 15.19}, "agreement": "They agree on its sign, and span 0.35 eV (2% of ωB97M-V's).", "of_which_eV": {"zero-point": -0.09, "spin–orbit": -0.02}, "dissociation_energy_of_RuCl2(CO)⁺_into_these_in_ωB97M-V_eV": 6.07}, {"dissociative attachment": "e⁻ + RuCl2(CO) → RuCl2⁻ + CO", "eV": {"ωB97M-V": -1.61, "PBE0-D3(BJ)": -1.02, "r²SCAN-D4": -0.77, "B2GP-PLYP-D3(BJ)": -1.29, "CCSD(T)": -1.46}, "agreement": "They agree on its sign, and span 0.84 eV (52% of ωB97M-V's).", "of_which_eV": {"zero-point": -0.1, "spin–orbit": -0.03}, "dissociation_energy_of_RuCl2(CO)⁻_into_these_in_ωB97M-V_eV": 1.54}, {"ion pair": "e⁻ + RuCl2(CO) → RuCl2⁻ + CO⁺ + e⁻", "eV": {"ωB97M-V": 12.6, "PBE0-D3(BJ)": 12.95, "r²SCAN-D4": 13.07, "B2GP-PLYP-D3(BJ)": 12.73, "CCSD(T)": 12.54}, "agreement": "They agree on its sign, and span 0.53 eV (4% of ωB97M-V's).", "of_which_eV": {"zero-point": -0.1, "spin–orbit": -0.03}}]}], "notes": ["In ωB97M-V the lowest dissociative ionisation here is e⁻ + RuCl2(CO) → RuCl2⁺ + CO + 2 e⁻, at 10.91 eV. It's the lowest in the other methods too.", "In ωB97M-V the lowest dissociative attachment here is e⁻ + RuCl2(CO) → RuCl2⁻ + CO, at -1.61 eV. It's the lowest in the other methods too."]}, "structures": [{"species": "RuCl2(CO)", "spin": "triplet", "⟨S²⟩_in_ωB97M-V": 2.01, "spins_relaxed": ["singlet", "triplet", "quintet"], "electronic_energies_of_other_low_spins_over_this_one_eV": {"singlet": {"ωB97M-V": 0.25, "PBE0-D3(BJ)": 0.26, "r²SCAN-D4": 0.17, "B2GP-PLYP-D3(BJ)": 0.29, "note": "This is a mixture of spins (⟨S²⟩ is 0.80 in ωB97M-V), so the pure singlet's gap may differ much."}}, "starts_relaxed": {"by the learned potential": 102, "by DFT": 17}, "in_ωB97X-D3(BJ)": {"parts": [{"part": "Ru", "count": 1, "Hirshfeld_charge_e": 0.53, "Hirshfeld_spin": 1.78}, {"part": "Cl", "count": 2, "distances_Å": {"Ru–Cl": 2.25}, "Hirshfeld_charge_e": -0.27, "Hirshfeld_spin": 0.12}, {"part": "CO", "count": 1, "distances_Å": {"Ru–C": 1.816}, "Hirshfeld_charge_e": 0.01, "Hirshfeld_spin": -0.02}], "angles_degrees": {"C–Ru–Cl": [97], "Cl–Ru–Cl": [165]}, "zero_point_energy_eV": 0.289, "harmonic_wavenumbers_cm⁻¹": "56 84 123 368 421 422 477 539 2170", "atoms_Å": "Ru 0.000 0.000 0.000; Cl -0.335 1.021 -1.977; Cl 0.890 -0.951 1.835; C -1.746 -0.217 0.448; O -2.839 -0.353 0.728"}}, {"species": "RuCl2(CO)⁺", "spin": "quartet", "⟨S²⟩_in_ωB97M-V": 3.77, "spins_relaxed": ["doublet", "quartet", "sextet"], "electronic_energies_of_other_low_spins_over_this_one_eV": {"doublet": {"ωB97M-V": 0.11, "PBE0-D3(BJ)": 0.2, "r²SCAN-D4": 0.18, "B2GP-PLYP-D3(BJ)": 0.05}}, "starts_relaxed": {"by the learned potential": 54, "by DFT": 16}, "in_ωB97X-D3(BJ)": {"parts": [{"part": "Ru", "count": 1, "Hirshfeld_charge_e": 0.74, "Hirshfeld_spin": 2.19}, {"part": "Cl", "count": 2, "distances_Å": {"Ru–Cl": 2.162}, "Hirshfeld_charge_e": 0.0, "Hirshfeld_spin": 0.39}, {"part": "CO", "count": 1, "distances_Å": {"Ru–C": 1.943}, "Hirshfeld_charge_e": 0.25, "Hirshfeld_spin": 0.03}], "angles_degrees": {"C–Ru–Cl": [96], "Cl–Ru–Cl": [169]}, "zero_point_energy_eV": 0.293, "harmonic_wavenumbers_cm⁻¹": "69 86 92 369 416 418 444 503 2322", "atoms_Å": "Ru 0.000 0.000 0.000; Cl -0.376 1.002 -1.878; Cl 0.780 -0.881 1.813; C -1.845 -0.527 0.306; O -2.904 -0.830 0.481"}}, {"species": "RuCl2(CO)⁻", "spin": "doublet", "⟨S²⟩_in_ωB97M-V": 0.76, "spins_relaxed": ["doublet", "quartet"], "starts_relaxed": {"by the learned potential": 22, "by DFT": 12}, "in_ωB97X-D3(BJ)": {"parts": [{"part": "Ru", "count": 1, "Hirshfeld_charge_e": 0.12, "Hirshfeld_spin": 0.94}, {"part": "Cl", "count": 2, "distances_Å": {"Ru–Cl": 2.309}, "Hirshfeld_charge_e": -0.42, "Hirshfeld_spin": 0.06}, {"part": "CO", "count": 1, "distances_Å": {"Ru–C": 1.753}, "Hirshfeld_charge_e": -0.28, "Hirshfeld_spin": -0.05}], "angles_degrees": {"C–Ru–Cl": [100], "Cl–Ru–Cl": [160]}, "zero_point_energy_eV": 0.28, "harmonic_wavenumbers_cm⁻¹": "82 87 110 307 351 460 513 618 1990", "atoms_Å": "Ru 0.000 0.000 0.000; Cl -0.205 1.090 -2.025; Cl 0.991 -0.960 1.851; C -1.690 -0.269 0.383; O -2.811 -0.450 0.638"}}], "notes_on_the_results": {"doubts": ["The doublet of RuCl2(CO)⁺ lies too close to its quartet to be sure of its spin.", "The doublet of RuCl(CO) lies too close to its quartet to be sure of its spin."]}, "run_times": ["search over shapes, conformers and spins, with the learned potential OrbMol-v2, 2 runs (4 to 5 atoms): 34 to 54 s each on 4 vCPUs (AMD EPYC).", "ωB97X-D3(BJ) relaxations of a neutral species, with its vibrations, and its single points in four functionals and with spin–orbit coupling, and its ions at that structure, its Hartree–Fock orbitals and its dipole in small fields, in PySCF, 5 runs (1 to 5 atoms): 20 to 1,725 s each on 4 vCPUs (AMD EPYC, Intel Xeon).", "CCSD(T) in a quadruple-zeta basis, in PySCF, 12 runs (4 to 5 atoms): 308 to 2,507 s each on 16 vCPUs (AMD EPYC, Intel Xeon).", "search over the ions' shapes, conformers and spins, with the learned potential OrbMol-v2, 3 runs (3 to 5 atoms): 21 to 34 s each on 4 vCPUs (AMD EPYC, Intel Xeon).", "ωB97X-D3(BJ) relaxations of a cation, with its vibrations, and its single points in four functionals and with spin–orbit coupling, in PySCF, 5 runs (1 to 5 atoms): 14 to 1,551 s each on 4 vCPUs (AMD EPYC).", "ωB97X-D3(BJ) relaxations of an anion, with its vibrations, and its single points in four functionals and with spin–orbit coupling, in PySCF, 4 runs (1 to 5 atoms): 13 to 1,294 s each on 4 vCPUs (AMD EPYC, Intel Xeon).", "CCSD(T) in a quadruple-zeta basis, in PySCF, 5 runs (1 to 2 atoms): 6 to 11 s each on 4 vCPUs (AMD EPYC).", "CCSD(T) in a quadruple-zeta basis, in PySCF, 6 runs (3 atoms): 269 to 475 s each on 8 vCPUs (AMD EPYC, Intel Xeon).", "ωB97X-D3(BJ) relaxations of an anion, in PySCF (2 atoms): 14 s on 4 vCPUs (AMD EPYC)."]}